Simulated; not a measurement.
{"formula": "TaAu", "space_group": "P4/nmm", "property": "relaxed structure and formation energy", "method": {"name": "r²SCAN", "program": "our DFT code", "known_error": "On alloys and other crystals with few anions or none in our tests, it missed measured formation enthalpies by 0.05 eV per atom and volumes by 1.5% on average. Its competing phases and elements may have used any of our builds. Put on one zero, their energies agreed within 0.13 meV per atom in nine of ten, but about one magnetic run in fifty ended in another state."}, "notes": ["A learned potential took the relaxation's first steps, and DFT finished it. No distortion of lower symmetry was looked for, except any that an order of spins or orbitals brings, so the crystal may be unstable against one.", "The values with spin–orbit coupling rest on a further run, with no atom moved. All the others leave it out. In our tests on six compounds, our DFT code and VASP differed by 0.01 eV per atom on average in the coupling's effect on the formation energy.", "The hull is built from a list of measured and predicted phases of these elements, in the same method. Most of those were relaxed by a learned potential and then loosely by DFT, which in a few left the potential's cell as it was.", "In our tests the cohesive energies of 22 transition metals missed by 0.4 eV per atom on average, and a compound carries its elements' errors in proportion.", "The states at the Fermi level are averaged over about 0.1 eV.", "The formation energy is relative to bcc Ta and fcc Au."], "structure": {"origin_choice": 2, "cell": {"a": 2.871, "c": 8.545}, "sites": [["Ta", "2c", 0.25, 0.25, 0.1299], ["Au", "2c", 0.25, 0.25, 0.63]], "relaxed_in": "r²SCAN", "before_relaxation": {"source": "a calculated one from the Alexandria database", "space_group": "P4/nmm", "origin_choice": 2, "cell": {"a": 2.87, "c": 8.729}, "sites": [["Ta", "2c", 0.25, 0.25, 0.1278], ["Au", "2c", 0.25, 0.25, 0.6312]]}}, "values": {"formation_energy_eV_per_atom": -0.109, "energy_above_hull_meV_per_atom": 36, "cohesive_energy_eV_per_atom": 5.8, "band_gap_eV": 0.0, "states_at_fermi_level_per_eV_per_atom": 0.69, "unenhanced_sommerfeld_coefficient_mJ_per_K2_per_mol_of_atoms": 1.63, "density_g_per_cm3": 17.82, "volume_Å3_per_atom": 17.61, "magnetic_order": "none", "formation_energy_with_spin_orbit_eV_per_atom": -0.125, "band_gap_with_spin_orbit_eV": 0.0, "states_at_fermi_level_with_spin_orbit_per_eV_per_atom": 0.73, "dimensions_of_bonding": 3, "is_polar": false, "nearest_neighbours_Å": {"Au–Au": 2.87, "Ta–Ta": 2.87}, "neighbours": {"Ta": "8 Ta (4 at 2.87 and 4 at 3.01 Å) and 4 Au at 2.89 Å [cuboctahedron]", "Au": "8 Au (4 at 2.87 and 4 at 3.01 Å) and 4 Ta at 2.89 Å [cuboctahedron]"}, "lowest_mixture_of_other_formulas": [{"formula": "Ta3Au2", "space_group": "I4/mmm", "share_of_atoms": 0.75, "formation_energy_eV_per_atom": -0.172, "structure_is_by_analogy": true}, {"formula": "TaAu4", "space_group": "I4/mmm", "share_of_atoms": 0.25, "formation_energy_eV_per_atom": -0.062, "structure_is_from": "Alexandria"}], "energy_above_that_mixture_meV_per_atom": 36}, "notes_on_the_results": {"notes": ["Another structure of this formula, one from Alexandria in space group Cmme, lies 1 meV per atom below the crystal, which counts as a tie, and has nearly the same volume.", "No lower state came from starting with parallel or opposed spins."]}, "run_times": {"relaxation_and_ground_state": ["The learned potential PET-MAD, first guess at the structure, which DFT may not use (4 atoms): 11 s on 4 vCPUs (AMD EPYC).", "Our DFT code, r²SCAN single point, 11 runs: from 4 s (4 atoms, 128 k-points, spin-polarised) to 29 s (8 atoms, 216 k-points, spin-polarised, light settings) on 4 vCPUs (Intel Xeon), summing to 2.1 min.", "Our DFT code, r²SCAN relaxation (4 atoms, 486 k-points, 5 steps): 10 s on 4 vCPUs (Intel Xeon).", "Our DFT code, r²SCAN relaxation (4 atoms, 2,890 k-points, 5 steps): 13 s on 16 vCPUs (Intel Xeon).", "Our DFT code, r²SCAN single point with band energies (4 atoms, 588 k-points, bands at 288 k-points): 9 s on 4 vCPUs (Intel Xeon).", "Our DFT code, r²SCAN single point with density of states (4 atoms, 2,000 k-points): 13 s on 4 vCPUs (Intel Xeon).", "Our DFT code, r²SCAN+SOC single point with density of states (4 atoms, 2,000 k-points): 30 s on 16 vCPUs (Intel Xeon).", "Together these used 23 vCPU-minutes."]}}